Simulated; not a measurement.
{"formula": "MnNiIr2", "space_group": "I4/mmm", "property": "relaxed structure and formation energy", "method": {"name": "r²SCAN", "program": "dft", "known_error": "On magnetic metals in our tests, it missed measured formation enthalpies by 0.08 eV per atom and volumes by 2% on average. Its competing phases and elements may have used any of our builds. Put on one zero, their energies agreed within 0.13 meV per atom in nine of ten, but about one magnetic run in fifty ended in another state."}, "notes": ["A learned potential took the relaxation's first steps, and DFT finished it. No distortion of lower symmetry was looked for, except any that an order of spins or orbitals brings, so the crystal may be unstable against one.", "The values with spin–orbit coupling rest on a further run, with no atom moved and the spins started along c. All the others leave it out.", "The hull is built from a list of measured and predicted phases of these elements, in the same method. Most of those were relaxed by a learned potential and then loosely by DFT, which in a few left the potential's cell as it was.", "In our tests the cohesive energies of 22 transition metals missed by 0.4 eV per atom on average, and a compound carries its elements' errors in proportion.", "The states at the Fermi level are averaged over about 0.1 eV.", "The formation energy is relative to antiferromagnetic δ-Mn (lower in r²SCAN than its usual form), ferromagnetic fcc Ni and fcc Ir.", "Our list of phases has no other structure of this formula, so none was compared.", "r²SCAN can give a metal moments that are too large, or that the real one lacks, and can choose the wrong order."], "values": {"formation_energy_eV_per_atom": -0.195, "energy_above_hull_meV_per_atom": 51, "cohesive_energy_eV_per_atom": 5.73, "band_gap_eV": 0.0, "states_at_fermi_level_per_eV_per_atom": 0.8, "unenhanced_sommerfeld_coefficient_mJ_per_K2_per_mol_of_atoms": 1.9, "density_g_per_cm3": 15.84, "volume_Å3_per_atom": 13.05, "magnetic_order": "antiferromagnetic", "kind_of_order_is_decided_in_this_method": true, "net_moment_μB_per_formula_unit": 0.0, "formation_energy_with_spin_orbit_eV_per_atom": -0.202, "band_gap_with_spin_orbit_eV": 0.0, "states_at_fermi_level_with_spin_orbit_per_eV_per_atom": 0.85, "dimensions_of_bonding": 3, "is_polar": false, "nearest_neighbours_Å": {"Mn–Ir": 2.62, "Ni–Ir": 2.62}, "neighbours": {"Mn": "8 Ir at 2.62 Å and 4 Ni at 2.68 Å [cuboctahedron]", "Ni": "8 Ir at 2.62 Å and 4 Mn at 2.68 Å [cuboctahedron]", "Ir": "4 Mn at 2.62 Å, 4 Ni at 2.62 Å and 4 Ir at 2.68 Å [cuboctahedron]"}, "shortest_distances_of_other_pairs_Å": {"Mn–Mn": 3.79, "Ni–Ni": 3.79}, "lowest_mixture_of_other_formulas": [{"formula": "MnIr", "space_group": "P4/mmm", "share_of_atoms": 0.5, "formation_energy_eV_per_atom": -0.471, "structure_is_by_analogy": true}, {"formula": "NiIr", "space_group": "I4_1/amd", "share_of_atoms": 0.5, "formation_energy_eV_per_atom": -0.021, "structure_is_from": "Alexandria"}], "energy_above_that_mixture_meV_per_atom": 51}, "structure": {"cell": {"a": 3.795, "c": 7.251}, "sites": [["Mn", "2a", 0, 0, 0], ["Ni", "2b", 0, 0, 0.5], ["Ir", "4d", 0, 0.5, 0.25]], "relaxed_in": "r²SCAN", "before_relaxation": {"source": "a calculated one from the Alexandria database", "space_group": "I4/mmm", "cell": {"a": 3.81, "c": 7.213}, "sites": [["Mn", "2a", 0, 0, 0], ["Ni", "2b", 0, 0, 0.5], ["Ir", "4d", 0, 0.5, 0.25]]}}, "run_times": {"relaxation_and_ground_state": ["The learned potential PET-OMat, first guess at the structure, which DFT may not use (4 atoms): 10 s on 4 vCPUs (AMD EPYC).", "r²SCAN single point, 2 runs (4 atoms, spin-polarised): 46 s (200 k-points) and 56 s (800 k-points, light settings) on 4 vCPUs (Intel Xeon).", "r²SCAN relaxation (4 atoms, 800 k-points, spin-polarised, 6 steps): 23 s on 4 vCPUs (Intel Xeon).", "r²SCAN relaxation, 3 runs (spin-polarised): from 5 s (8 atoms, 384 k-points, 4 steps) to 18 s (4 atoms, 3,888 k-points, 4 steps) on 16 vCPUs, summing to 31 s.", "r²SCAN single point, 8 runs (spin-polarised): from 7 s (4 atoms, 800 k-points, light settings) to 76 s (16 atoms, 200 k-points, light settings) on 4 vCPUs (Intel Xeon), summing to 3.1 min.", "r²SCAN single point, 2 runs (spin-polarised, light settings): 18 s (8 atoms, 500 k-points) and 30 s (16 atoms, 256 k-points) on 16 vCPUs (Intel Xeon).", "r²SCAN single point with band energies (8 atoms, 810 k-points, bands at 205 k-points, spin-polarised): 29 s on 16 vCPUs (Intel Xeon).", "r²SCAN single point with density of states (8 atoms, 216 k-points, 1,728-point k-mesh for the density of states, spin-polarised): 16 s on 16 vCPUs (Intel Xeon).", "r²SCAN+SOC single point with density of states (8 atoms, 216 k-points, 1,728-point k-mesh for the density of states): 25 s on 16 vCPUs (Intel Xeon).", "Together these used 61 vCPU-minutes."]}}